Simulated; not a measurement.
{"material": "amorphous Ti₆₅Ga₁₃La₁₂Hf₁₀ oxide", "family": "optical oxide films and glasses", "design": {"base": "Ti", "second": "Ga", "second_percent": 13, "third": "La", "third_percent": 12, "fourth": "Hf", "fourth_percent": 10}, "nominal_atomic_percent": {"Ga": 4.52, "Hf": 3.48, "La": 4.17, "O": 65.22, "Ti": 22.61}, "method": "One cell of this glass, which learned potentials quenched from the melt and DFT then relaxed. One cell's values scatter about the glass's. Springs kept the hot anions from pairing. So fast a quench leaves more disorder than a real glass has, and the composition may really crystallise or unmix. VASP then calculated the cells in r²SCAN+rVV10 at one k-point, without spin. A cell counts as relaxed if no force is over 0.15 eV/Å. A learned potential proposes how the ions follow a strain or a field, and directions in which it slides are pinned. That can leave one cell's modulus a fifth too high. The moduli are Voigt's averages, an upper bound. Neighbours are counted within 1.32 times the cation's usual distance to its three nearest anions, and their means are over the cations. The mean bond length averages each kind of bond's median. The formation energy is from the elements' crystals and molecules, whose runs had their own cutoff and k-meshes, with no correction. The electrons' responses are plain r²SCAN's. The spectrum is of independent electrons on a finer mesh, with the empty bands raised by HSE06's shift. Tauc's line is fitted where α is 30,000 to 200,000 per cm, and no gap is given where it ends well below the cells' lowest transitions. The index is at 633 nm, from ε∞ in a finite field, with that spectrum's dispersion.", "check_against_measurements": {"summary": "Against measurements on dense films and bulk glasses of oxides and oxynitrides, this method's mean error, and its root-mean-square error in a change, were: density 1% low and 5% (45 cases); Young's modulus 18% low and 21% (29 cases); index 1% high and 3% (34 cases); dielectric constant κ 3% low and 37% (76 cases); Tauc gap 13% low and 23% (31 cases, and 1 with no value). Over amorphous materials of all sorts, they were 1% high and 2% for 50 bond lengths, and 1% high and 13% for 53 coordination numbers. No formation energy or thermal conductivity was compared.", "properties": {"density": {"bar": "met", "least_change_taken_as_resolved": "12%"}, "Young's modulus": {"bar": "missed, with an error in a change of 21% (23% among films), against a bar of 11% and 64% for predicting no change", "least_change_taken_as_resolved": "26%"}, "refractive index": {"bar": "missed, with an error in a change of 4.1% among films, against a bar of 3.5% and 19% for predicting no change", "least_change_taken_as_resolved": "7%"}, "dielectric constant κ": {"bar": "missed, with an error in a change of 37% (45% among films), against a bar of 15% and 90% for predicting no change", "least_change_taken_as_resolved": "57%"}, "Tauc gap": {"bar": "missed, with an error in a change of 23%, against a bar of 9% and 39% for predicting no change", "least_change_taken_as_resolved": "26%"}, "mean bond length": {"bar": "missed, with an error in a change of 2.7% among films, against a bar of 2% and 22% for predicting no change", "least_change_taken_as_resolved": "4%"}, "mean coordination number": {"bar": "missed, with an error in a change of 13% (15% among films), against a bar of 10% and 69% for predicting no change", "least_change_taken_as_resolved": "17%"}}}, "atoms_in_the_cell": {"Ga": 4, "Hf": 4, "La": 4, "O": 66, "Ti": 23}, "density_g_per_cm3": 5.089, "youngs_modulus_gpa": 131.341, "mean_coordination": 5.829, "mean_bond_length_angstrom": 2.044, "formation_energy_ev_per_atom": -3.31, "static_dielectric_constant": 27.025, "refractive_index": 2.267, "tauc_gap_ev": 4.297, "bulk_modulus_gpa": 104.827, "shear_modulus_gpa": 50.861, "electronic_dielectric_constant": 4.887, "hse06_gap_between_levels_at_gamma_ev": 3.945, "failures": [], "structure_from_the_learned_potential": {"cubic_cell_side_angstrom": 10.645, "positions_angstrom": {"Ga": [[0.055, 6.823, 5.578], [6.817, 9.869, 7.02], [1.371, 4.739, 7.442], [10.1, 3.742, 5.027]], "Hf": [[3.821, 9.643, 8.506], [4.467, 6.01, 8.863], [1.146, 9.356, 0.388], [2.062, 4.487, 3.097]], "La": [[1.155, 0.947, 3.315], [9.371, 6.709, 2.24], [7.706, 2.968, 7.777], [5.185, 10.146, 2.945]], "O": [[7.264, 8.039, 6.61], [1.123, 6.708, 4.126], [4.13, 0.114, 10.228], [3.077, 8.913, 4.12], [7.605, 3.66, 10.072], [0.47, 0.503, 8.454], [0.669, 9.065, 2.494], [5.862, 1.632, 8.634], [5.626, 8.373, 4.605], [7.288, 0.727, 2.231], [5.563, 5.571, 7.1], [9.65, 2.234, 9.295], [7.777, 4.926, 6.18], [5.097, 1.066, 4.523], [7.646, 10.139, 5.261], [1.297, 2.962, 7.713], [3.144, 5.118, 7.515], [9.696, 9.135, 8.53], [7.126, 6.537, 3.715], [9.262, 7.579, 4.789], [9.523, 5.273, 0.456], [3.457, 0.935, 7.829], [0.691, 5.779, 8.787], [9.107, 4.776, 3.795], [1.941, 9.163, 9.155], [0.13, 5.074, 6.134], [6.131, 9.547, 8.827], [0.489, 7.724, 7.103], [4.976, 10.004, 6.57], [2.771, 4.328, 4.949], [8.839, 6.271, 8.249], [0.665, 3.236, 3.777], [6.184, 9.747, 0.748], [4.501, 7.845, 10.117], [3.431, 6.159, 2.781], [7.409, 2.774, 4.522], [5.311, 5.508, 0.645], [0.683, 3.667, 10.447], [6.487, 6.71, 9.061], [3.979, 6.662, 5.268], [5.131, 4.054, 9.215], [0.192, 7.499, 10.574], [7.048, 3.727, 2.094], [1.006, 5.732, 1.848], [5.268, 7.687, 2.117], [2.52, 9.452, 6.643], [10.607, 10.307, 5.877], [5.415, 4.833, 4.343], [4.548, 2.94, 6.575], [4.117, 7.758, 7.611], [5.242, 2.141, 0.653], [8.097, 8.946, 2.819], [9.452, 2.494, 1.631], [9.413, 1.114, 3.87], [2.711, 3.004, 1.965], [2.917, 2.604, 9.762], [2.637, 8.195, 1.261], [8.177, 0.515, 7.525], [9.471, 2.457, 6.198], [7.807, 0.55, 10.232], [1.505, 0.813, 0.333], [2.416, 1.228, 5.095], [3.237, 0.402, 2.168], [8.021, 8.138, 0.326], [9.843, 10.136, 0.361], [2.852, 5.796, 10.38]], "Ti": [[0.871, 9.606, 7.366], [1.099, 2.158, 9.252], [1.011, 5.52, 0.007], [4.24, 2.585, 8.423], [10.177, 7.294, 8.769], [3.199, 1.603, 0.818], [3.97, 1.16, 5.859], [9.395, 3.49, 0.162], [5.895, 0.701, 10.263], [8.059, 2.186, 2.841], [7.336, 4.59, 4.407], [4.0, 8.408, 5.838], [6.116, 3.886, 0.504], [2.01, 7.926, 3.074], [8.125, 9.87, 1.156], [5.202, 6.692, 3.727], [7.676, 8.348, 4.54], [3.977, 6.827, 1.074], [9.147, 0.679, 5.599], [6.36, 8.239, 10.131], [7.219, 6.401, 7.331], [9.327, 0.232, 9.162], [4.205, 4.751, 5.87]]}}, "structure_relaxed_by_dft": {"cubic_cell_side_angstrom": 10.653, "positions_angstrom": {"Ga": [[0.064, 6.828, 5.581], [6.827, 9.864, 7.039], [1.385, 4.736, 7.443], [10.083, 3.746, 5.043]], "Hf": [[3.831, 9.621, 8.523], [4.488, 5.998, 8.887], [1.149, 9.378, 0.39], [2.048, 4.511, 3.122]], "La": [[1.135, 0.97, 3.306], [9.389, 6.733, 2.222], [7.631, 2.97, 7.757], [5.186, 10.161, 2.948]], "O": [[7.255, 8.03, 6.616], [1.146, 6.688, 4.124], [4.13, 0.102, 10.237], [3.097, 8.904, 4.117], [7.607, 3.662, 10.046], [0.471, 0.503, 8.463], [0.677, 9.081, 2.496], [5.839, 1.628, 8.636], [5.639, 8.39, 4.595], [7.285, 0.743, 2.218], [5.596, 5.502, 7.14], [9.652, 2.216, 9.314], [7.803, 4.928, 6.178], [5.129, 1.059, 4.553], [7.666, 10.14, 5.279], [1.347, 2.951, 7.725], [3.167, 5.106, 7.543], [9.707, 9.142, 8.545], [7.135, 6.556, 3.717], [9.287, 7.598, 4.787], [9.525, 5.281, 0.442], [3.468, 0.926, 7.84], [0.693, 5.786, 8.792], [9.118, 4.795, 3.783], [1.945, 9.171, 9.163], [0.125, 5.076, 6.151], [6.122, 9.547, 8.846], [0.497, 7.742, 7.11], [4.981, 9.997, 6.587], [2.763, 4.359, 4.976], [8.848, 6.284, 8.261], [0.656, 3.249, 3.794], [6.193, 9.753, 0.749], [4.491, 7.856, 10.129], [3.457, 6.14, 2.778], [7.415, 2.801, 4.505], [5.317, 5.529, 0.578], [0.665, 3.671, 10.443], [6.484, 6.736, 9.064], [4.014, 6.667, 5.279], [5.128, 4.018, 9.231], [0.206, 7.513, 10.584], [7.041, 3.726, 2.048], [1.007, 5.742, 1.845], [5.279, 7.681, 2.104], [2.544, 9.453, 6.659], [10.629, 10.324, 5.885], [5.43, 4.845, 4.354], [4.545, 2.939, 6.574], [4.135, 7.74, 7.621], [5.229, 2.138, 0.656], [8.111, 8.971, 2.823], [9.464, 2.496, 1.626], [9.41, 1.127, 3.875], [2.705, 3.022, 1.982], [2.902, 2.599, 9.787], [2.635, 8.193, 1.266], [8.178, 0.516, 7.538], [9.449, 2.456, 6.218], [7.8, 0.526, 10.23], [1.504, 0.823, 0.328], [2.432, 1.237, 5.082], [3.223, 0.398, 2.159], [8.031, 8.147, 0.326], [9.852, 10.148, 0.37], [2.856, 5.793, 10.39]], "Ti": [[0.879, 9.618, 7.373], [1.081, 2.145, 9.269], [1.017, 5.52, 10.65], [4.184, 2.591, 8.416], [10.188, 7.313, 8.787], [3.208, 1.628, 0.835], [3.975, 1.155, 5.868], [9.387, 3.497, 0.158], [5.882, 0.699, 10.261], [8.058, 2.202, 2.829], [7.351, 4.619, 4.415], [4.018, 8.415, 5.857], [6.108, 3.887, 0.466], [2.01, 7.939, 3.077], [8.131, 9.887, 1.159], [5.211, 6.701, 3.724], [7.691, 8.358, 4.538], [3.97, 6.83, 1.071], [9.159, 0.679, 5.603], [6.358, 8.242, 10.17], [7.235, 6.397, 7.354], [9.319, 0.244, 9.162], [4.219, 4.759, 5.875]]}}, "run_times": ["melt and quench on the learned potential PET-MAD-S 1.6 (with VASP's single points, to correct its pressure), 6 runs (101 to 103 atoms): 7,504 to 7,943 s each on 4 vCPUs (AMD EPYC).", "r²SCAN+rVV10 relaxation in VASP, 6 runs (101 to 103 atoms): 830 to 10,174 s each on 16 vCPUs (AMD EPYC, Intel Xeon).", "r²SCAN response to a field in VASP, 4 runs (101 to 103 atoms): 1,297 to 3,563 s each on 16 vCPUs (AMD EPYC, Intel Xeon).", "r²SCAN response to a field in VASP (again, by damped steps, as the Born charges had missed their sum rule) (101 atoms): 3,183 s on 16 vCPUs (AMD EPYC).", "r²SCAN+rVV10 force constants in VASP, 4 runs (101 to 103 atoms): 1,189 to 2,107 s each on 16 vCPUs (AMD EPYC, Intel Xeon).", "r²SCAN+rVV10 elastic constants in VASP, 6 runs (101 to 103 atoms): 2,240 to 5,141 s each on 16 vCPUs (AMD EPYC, Intel Xeon).", "HSE06 levels in VASP, 4 runs (101 to 103 atoms): 317 to 646 s each on 16 vCPUs (AMD EPYC).", "r²SCAN optical spectrum in VASP, 4 runs (101 to 103 atoms): 819 to 1,169 s each on 16 vCPUs (AMD EPYC, Intel Xeon)."]}